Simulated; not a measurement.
{"conductor": "Ru (hcp)", "boundary": "(11-23)[1-100] symmetric tilt boundary", "disorientation_deg": 87, "guest": "S", "series": ["The resistance that guests add to the (11-23)[1-100] symmetric tilt boundary of Ru (hcp)", "The resistance that S adds to conductors' grain boundaries"], "method": "Landauer transmission at zero bias between two semi-infinite perfect crystals, from plane-wave PAW DFT in our DFT code, in r²SCAN, PBEsol and LAK (the meta-GGA of Lebeda, Aschebrock and Kümmel), all on one structure. The junction's potential comes from a slab of 101 atoms, with about 15 Å or more of each crystal, k-points that span 38 Å or more, a Gaussian smearing of 0.1 eV and no search for lower electronic states. Each crystal's potential comes from a bulk run of its own. The plane waves fade out smoothly around 450 eV in r²SCAN, 360 eV in PBEsol and 570 eV in LAK. The conductance per area, G, is averaged over the electrons' energies at 300 K, with the atoms at rest, and is summed over 485 inequivalent k-points in r²SCAN, which the program refined. With G₁ and G₂ the perfect crystals' ballistic conductances, the specific resistance is 1/G − (1/G₁ + 1/G₂)/2, a formula that takes the arriving electrons' directions to be randomised. 1 fΩ m² is 10⁻¹⁵ Ω m². Those sizes and methods are of the cell with 3.63 guests per nm². The clean boundary has the same cutoffs, in its own repeat.", "structure_found_by": "The clean boundary is flat, ordered and at 0 K. 1,621 trials on interatomic potentials, ranked by the learned potential PET-MAD, proposed its forms. r²SCAN relaxed the best in a periodic bicrystal, whose boundaries are about 13 Å apart, and this is the lowest that ended soundly, or the simplest that ties with it. It was then set between two perfect crystals at r²SCAN's lattice, which were held at the offset of that bicrystal's grains, and r²SCAN relaxed the 19 Å between them again, in a slab with about 7 Å or more of each. At 1.21 guests per nm², a learned potential proposed the guest's sites, r²SCAN relaxed 6 of them, and the lowest sound one was taken. Each denser cell starts from that site in a smaller repeat, with no new search, so it needn't be the lowest form at its coverage, and whether it would form wasn't calculated. Every cell was relaxed as a bicrystal with guests at one of its two boundaries, whose grains could part and slide, and then between perfect crystals as the clean one was. The guests are an ordered array, and not a random one. The dilute guest had no moment over 0.1 μB, so no cell has spin.", "tests": "On 15 ordered grain boundaries in 11 conductors, 25 Å of each crystal in the slab changed the resistance by at most 0.5%. Relaxing a region about 10 Å thicker around each of those boundaries changed its resistance by at most 2%. As a second code, SIESTA with TBtrans repeated 200 of our smaller ordered boundaries in PBEsol, on the same structures and by the same formula. Of those, 95 had a guest, and 183 were drawn at random. It gave no result on 2 more. Our DFT code's whole resistance differed from SIESTA's by a median 1.3%, and by at most 20%. In seven null tests, in which the guest was the host's own atom in a shaken supercell, the resistance came within 1.5% of the clean boundary's, and our margin for a real change is twice that. Without the refined run, what the guests add in the main method moved by a median 0.2% of the clean boundary's resistance, and by at most 3%, in 51 cells of 19 cases. A null test at copper's coherent twin was then 3.6% off, so without that run the margin is 7% at a boundary that reflects under a tenth.", "lab_check": "We found no usable measurement of what a known amount of an impurity adds to a boundary's resistance. On elemental metals' clean boundaries this method missed its lab check, as in earlier studies, since real polycrystals resisted up to several times as much.", "the_dilute_site": {"about": "In r²SCAN, PBEsol and RPBE, on r²SCAN's structures, scaled to each method's lattice, at a fixed length and at 0 K. A negative energy favours the boundary over the guest's lowest site in the bulk. In 20 tests, twice the area moved such an energy by about 0.04 eV on average (3 to 6% of the mean size), and by 0.2 eV at most. The lab check above isn't of these energies.", "sort": "in place of Ru", "distance_from_the_boundary's_plane_A": 0.73, "segregation_energy_eV": {"r²SCAN": -2.15, "PBEsol": -2.15, "RPBE": -1.96}}, "by_coverage": [{"guests_per_nm2": 1.21, "guests'_spacing_along_their_rows_and_between_those_A": [9.2, 9.0], "doubts": ["Some of these results are doubtful; see the notes after them."], "results": {"r²SCAN": {"specific_resistance_fOhm_m2": 0.678, "conductance_per_fOhm_m2": 0.7991, "perfect_crystal's_ballistic_conductance_per_fOhm_m2": 1.74, "percent_of_channels_reflected": 54.1, "program's_estimate_of_the_k_sum's_error_in_the_conductance_percent": 0.8}, "PBEsol": {"specific_resistance_fOhm_m2": 0.678, "conductance_per_fOhm_m2": 0.796, "perfect_crystal's_ballistic_conductance_per_fOhm_m2": 1.73, "percent_of_channels_reflected": 54.0, "program's_estimate_of_the_k_sum's_error_in_the_conductance_percent": 0.8}, "LAK": {"specific_resistance_fOhm_m2": 0.684, "conductance_per_fOhm_m2": 0.7965, "perfect_crystal's_ballistic_conductance_per_fOhm_m2": 1.75, "percent_of_channels_reflected": 54.5, "program's_estimate_of_the_k_sum's_error_in_the_conductance_percent": 0.7}}, "clean_boundary's_specific_resistance_fOhm_m2": {"r²SCAN": 0.649, "PBEsol": 0.648, "LAK": 0.657}, "added_resistance_fOhm_m2": {"r²SCAN": 0.028, "PBEsol": 0.03, "LAK": 0.027}, "added_as_percent_of_the_clean": {"r²SCAN": 4, "PBEsol": 5, "LAK": 4}, "agreement": "All 3 methods with a value have it raise the resistance, by 4% to 5%.", "in_r²SCAN": {"guest's_neighbours_within_1.25_times_its_shortest_bonds_A": {"Ru": [2.37, 2.38, 2.4, 2.43, 2.46, 2.67, 2.72, 2.94]}, "widening_over_the_clean_boundary_A": -0.03, "grains'_slide_from_the_start_A": 0.2, "largest_change_in_a_distance_under_3.5_A_from_the_start_A": 0.15, "guest's_Bader_charge_e": -0.58}, "notes_on_the_results": {"doubts": ["In r²SCAN and PBEsol and LAK this cell or the clean one lacks the second, refined self-consistent run, so their difference is less sure.", "In the transmission's longer slab r²SCAN leaves a force of 0.13 eV/Å on a relaxed atom."]}}, {"guests_per_nm2": 3.63, "guests'_spacing_along_their_rows_and_between_those_A": [4.7, 5.9], "doubts": ["Some of these results are doubtful; see the notes after them."], "results": {"r²SCAN": {"specific_resistance_fOhm_m2": 0.878, "conductance_per_fOhm_m2": 0.6888, "perfect_crystal's_ballistic_conductance_per_fOhm_m2": 1.74, "percent_of_channels_reflected": 60.4, "program's_estimate_of_the_k_sum's_error_in_the_conductance_percent": 0.8}, "PBEsol": {"specific_resistance_fOhm_m2": 0.881, "conductance_per_fOhm_m2": 0.6857, "perfect_crystal's_ballistic_conductance_per_fOhm_m2": 1.73, "percent_of_channels_reflected": 60.4, "program's_estimate_of_the_k_sum's_error_in_the_conductance_percent": 0.8}, "LAK": {"specific_resistance_fOhm_m2": 0.883, "conductance_per_fOhm_m2": 0.687, "perfect_crystal's_ballistic_conductance_per_fOhm_m2": 1.75, "percent_of_channels_reflected": 60.7, "program's_estimate_of_the_k_sum's_error_in_the_conductance_percent": 0.8}}, "clean_boundary's_specific_resistance_fOhm_m2": {"r²SCAN": 0.649, "PBEsol": 0.648, "LAK": 0.657}, "added_resistance_fOhm_m2": {"r²SCAN": 0.228, "PBEsol": 0.233, "LAK": 0.226}, "added_as_percent_of_the_clean": {"r²SCAN": 35, "PBEsol": 36, "LAK": 34}, "agreement": "All 3 methods with a value have it raise the resistance, by 34% to 36%.", "in_r²SCAN": {"guest's_neighbours_within_1.25_times_its_shortest_bonds_A": {"Ru": [2.22, 2.28, 2.29, 2.33, 2.42, 2.65, 2.72, 2.75]}, "widening_over_the_clean_boundary_A": -0.14, "grains'_slide_from_the_start_A": 0.76, "largest_change_in_a_distance_under_3.5_A_from_the_start_A": 0.58, "guest's_Bader_charge_e": -0.57}, "notes_on_the_results": {"doubts": ["From its start at the searched site the grains slid by 0.8 Å, and neighbours' distances changed by up to 0.6 Å. So the boundary has changed its form, and the added resistance includes that.", "In r²SCAN and PBEsol and LAK this cell or the clean one lacks the second, refined self-consistent run, so their difference is less sure.", "In the transmission's longer slab r²SCAN leaves a force of 0.13 eV/Å on a relaxed atom."]}}], "the_boundary": {"about": "In r²SCAN, for the clean boundary in the periodic bicrystal. A bond joins atoms within 3.24 Å. An atom is disturbed if its neighbours lie, as a root mean square, over a tenth of the shortest bond from their places in either grain.", "lattice_constants_A": [2.704, 2.704, 4.262], "energy_J_m2": 1.886, "excess_volume_A3_per_A2": 0.29, "repeat's_area_A2": 27.6, "the_boundary's_plane_is": "no mirror or glide plane", "disturbed_atoms_per_nm2": 32.7, "net_bonds_missing_per_nm2": 7.3, "shortest_distances_A": {"bicrystal": {"Ru–Ru": 2.43}, "bulk": {"Ru–Ru": 2.64}}}, "structure_at_3.63_guests_per_nm2": {"guest's_place_among_the_atoms_between_counted_from_0": 18, "repeat_in_the_plane_A": [[4.6836, 0.0, 0.0], [-2.3418, 5.8839, 0.0]], "lower_crystal": {"fills_the_heights_below_A": 3.332, "vectors_A": [[4.6836, 0.0, 0.0], [2.3418, 5.8839, 0.0], [2.3418, 0.9321, 0.9794]], "atoms_A": [["Ru", 2.171, 1.527, 5.045], ["Ru", 3.732, -0.016, 6.515]]}, "atoms_between_A": [["Ru", -0.951, 3.072, 3.577], ["Ru", -0.174, 0.598, 4.066], ["Ru", 1.39, 4.006, 4.562], ["Ru", 2.172, 1.536, 5.04], ["Ru", -0.955, 4.941, 5.528], ["Ru", -0.174, 2.464, 6.016], ["Ru", 1.391, 5.878, 6.512], ["Ru", 2.171, 3.393, 7.016], ["Ru", 1.378, 0.915, 7.492], ["Ru", -0.175, 4.327, 7.969], ["Ru", 3.745, 1.865, 8.464], ["Ru", 2.153, 5.256, 8.981], ["Ru", 1.38, 2.788, 9.457], ["Ru", 2.206, 0.288, 9.925], ["Ru", -0.966, 3.702, 10.431], ["Ru", -0.23, 1.291, 10.948], ["Ru", 1.449, 4.568, 11.538], ["Ru", 2.236, 2.115, 11.799], ["S", -1.226, 5.599, 11.908], ["Ru", -0.371, 3.258, 13.005], ["Ru", 0.243, 5.858, 13.553], ["Ru", 1.774, 2.413, 14.162], ["Ru", 2.599, 4.898, 14.429], ["Ru", -0.492, 1.505, 14.977], ["Ru", 0.245, 3.972, 15.473], ["Ru", 1.807, 0.557, 15.98], ["Ru", 2.622, 3.059, 16.478], ["Ru", 1.826, 5.508, 16.925], ["Ru", 0.256, 2.119, 17.448], ["Ru", -0.509, 4.591, 17.949], ["Ru", 2.612, 1.169, 18.413], ["Ru", 1.82, 3.651, 18.908], ["Ru", 0.264, 0.253, 19.397], ["Ru", -0.514, 2.725, 19.894], ["Ru", 0.265, 5.203, 20.389], ["Ru", 1.825, 1.798, 20.873], ["Ru", 2.606, 4.267, 21.356], ["Ru", 4.168, 0.859, 21.846], ["Ru", 0.263, 3.332, 22.337]], "upper_crystal": {"fills_the_heights_above_A": 22.584, "vectors_A": [[-4.6836, 0.0, 0.0], [-2.3418, -5.8839, 0.0], [-2.3418, -0.9321, 0.9794]], "atoms_A": [["Ru", 1.824, -1.299, 17.932], ["Ru", 0.263, 0.244, 19.401]]}}, "run_times": ["r²SCAN relaxation between two leads, in our DFT code (67 atoms): 12 s on one H200.", "r²SCAN relaxation of a bicrystal and its third vector, in our DFT code, 2 runs (156 atoms): 115 to 244 s each on 32 vCPUs (AMD EPYC, Intel Xeon).", "r²SCAN relaxation between two leads, in our DFT code, 2 runs (67 to 201 atoms): 68 to 632 s each on 32 vCPUs (AMD EPYC).", "r²SCAN transmission in our DFT code (303 atoms): 455 s on one H100.", "PBEsol transmission in our DFT code (303 atoms): 419 s on one H100.", "LAK transmission in our DFT code (303 atoms): 598 s on one H100.", "r²SCAN transmission in our DFT code, 2 runs (101 atoms): 678 to 1,823 s each on 32 vCPUs (AMD EPYC, Intel Xeon).", "PBEsol transmission in our DFT code, 2 runs (101 atoms): 894 to 1,823 s each on 32 vCPUs (Intel Xeon).", "LAK transmission in our DFT code, 2 runs (101 atoms): 960 to 980 s each on 32 vCPUs (AMD EPYC).", "r²SCAN relaxation of a bicrystal and its third vector, in our DFT code, 2 runs (52 atoms): 75 to 124 s each on 16 vCPUs (AMD EPYC, Intel Xeon 6975P-C)."]}